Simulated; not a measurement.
{"formula": "HfCoGa2", "space_group": "I4mm", "property": "relaxed structure and formation energy", "method": {"name": "r²SCAN", "program": "dft", "known_error": "On alloys and other crystals with few anions or none in our tests, it missed measured formation enthalpies by 0.05 eV per atom and volumes by 1.5% on average. Its competing phases and elements may have used any of our builds. Put on one zero, their energies agreed within 0.13 meV per atom in nine of ten, but about one magnetic run in fifty ended in another state."}, "notes": ["A learned potential took the relaxation's first steps, and DFT finished it. No distortion of lower symmetry was looked for, except any that an order of spins or orbitals brings, so the crystal may be unstable against one.", "The values with spin–orbit coupling rest on a further run, with no atom moved. All the others leave it out.", "The hull is built from a list of measured and predicted phases of these elements, in the same method. Most of those were relaxed by a learned potential and then loosely by DFT, which in a few left the potential's cell as it was.", "In our tests the cohesive energies of 22 transition metals missed by 0.4 eV per atom on average, and a compound carries its elements' errors in proportion.", "The states at the Fermi level are averaged over about 0.1 eV.", "A label such as Hf1 counts that element's sites, in the structure's order.", "The formation energy is relative to hcp Hf, ferromagnetic fcc Co (lower in r²SCAN than its usual form) and α-Ga.", "Our list of phases has no other structure of this formula, so none was compared.", "r²SCAN puts the magnetic metals Cr, Fe and Co too low in energy beside many of their compounds, so one that has been made can seem unstable, most of all where that element is among its competing phases. In our tests, the formation energies of CoSb, Co₂P, Zr₂Co, HfCo₂, FeGe, FeSi and Cr₃Si lay about 0.1 to 0.2 eV per atom above measured ones, but those of Pt's alloys with Cr or Fe (CrPt₃, FePt, FePt₃ and Fe₃Pt) lay about as far below."], "structure": {"cell": {"a": 12.147, "c": 8.051}, "sites": [["Hf", "2a", 0, 0, 0], ["Hf", "2a", 0, 0, 0.4637], ["Hf", "8c", 0.2006, 0.2006, 0.5814], ["Hf", "8d", 0.2807, 0, 0.0694], ["Co", "4b", 0, 0.5, 0.3433], ["Co", "8c", 0.1627, 0.1627, 0.9266], ["Co", "8d", 0.2162, 0, 0.433], ["Ga", "8c", 0.1317, 0.1317, 0.2376], ["Ga", "8d", 0.1617, 0, 0.7445], ["Ga", "8d", 0.3838, 0, 0.5939], ["Ga", "16e", 0.1399, 0.3516, 0.3328]], "relaxed_in": "r²SCAN", "before_relaxation": {"source": "a measured one from the Crystallography Open Database", "space_group": "I4mm", "cell": {"a": 12.224, "c": 8.12}, "sites": [["Hf", "2a", 0, 0, 0], ["Hf", "2a", 0, 0, 0.466], ["Hf", "8c", 0.2009, 0.2009, 0.5815], ["Hf", "8d", 0.2839, 0, 0.0721], ["Co", "4b", 0, 0.5, 0.3465], ["Co", "8c", 0.1622, 0.1622, 0.9278], ["Co", "8d", 0.2151, 0, 0.432], ["Ga", "8c", 0.1315, 0.1315, 0.2355], ["Ga", "8d", 0.1637, 0, 0.7446], ["Ga", "8d", 0.3824, 0, 0.5962], ["Ga", "16e", 0.1411, 0.3515, 0.333]]}}, "values": {"formation_energy_eV_per_atom": -0.478, "energy_above_hull_meV_per_atom": 0, "cohesive_energy_eV_per_atom": 4.67, "band_gap_eV": 0.0, "states_at_fermi_level_per_eV_per_atom": 0.41, "unenhanced_sommerfeld_coefficient_mJ_per_K2_per_mol_of_atoms": 0.96, "density_g_per_cm3": 10.54, "volume_Å3_per_atom": 14.85, "magnetic_order": "none", "formation_energy_with_spin_orbit_eV_per_atom": -0.479, "band_gap_with_spin_orbit_eV": 0.0, "states_at_fermi_level_with_spin_orbit_per_eV_per_atom": 0.41, "dimensions_of_bonding": 3, "is_polar": true, "nearest_neighbours_Å": {"Co–Ga": 2.41, "Hf–Co": 2.64, "Hf–Ga": 2.77}, "neighbours": {"Hf1": "8 Ga (4 at 2.84 and 4 at 2.96 Å), 4 Co at 2.86 Å and 5 Hf (4 at 3.46 and 1 at 3.73 Å)", "Hf2": "4 Co at 2.64 Å, 8 Ga (4 at 2.90 and 4 at 2.99 Å) and 5 Hf (4 at 3.57 and 1 at 3.73 Å)", "Hf3": "4 Co (1 at 2.66, 2 at 2.72 and 1 at 2.85 Å), 10 Ga at 2.81 to 3.30 Å and 3 Hf (1 at 3.57 and 2 at 3.65 Å)", "Hf4": "5 Co (2 at 2.70 and 3 at 3.03 to 3.46 Å), 9 Ga at 2.77 to 3.02 Å and 3 Hf (1 at 3.46 and 2 at 3.65 Å)", "Co1": "8 Ga (2 at 2.45, 2 at 2.46 and 4 at 2.48 Å) and 2 Hf at 3.23 Å", "Co2": "5 Ga (2 at 2.46, 2 at 2.52 and 1 at 2.56 Å) and 5 Hf at 2.66 to 2.86 Å", "Co3": "6 Ga at 2.41 to 2.59 Å and 4 Hf (1 at 2.64, 2 at 2.72 and 1 at 3.03 Å)", "Ga1": "3 Co (2 at 2.47 and 1 at 2.56 Å), 6 Hf at 2.77 to 3.14 Å and 2 Ga at 2.78 Å", "Ga2": "3 Co (2 at 2.46 and 1 at 2.59 Å), 5 Ga (2 at 2.78, 1 at 2.96 and 2 at 3.09 Å) and 5 Hf (2 at 2.81, 1 at 2.84 and 2 at 2.99 Å)", "Ga3": "3 Co (1 at 2.41, 1 at 2.45 and 1 at 2.46 Å), 6 Ga at 2.65 to 2.96 Å and 2 Hf at 3.02 Å", "Ga4": "3 Co (1 at 2.48, 1 at 2.50 and 1 at 2.52 Å), 4 Ga at 2.65 to 3.09 Å and 4 Hf at 2.79 to 2.87 Å"}, "shortest_distances_of_other_pairs_Å": {"Co–Co": 3.52}, "lowest_mixture_of_other_formulas": [{"formula": "Hf3Co2Ga4", "space_group": "P-6", "share_of_atoms": 0.45, "formation_energy_eV_per_atom": -0.531, "structure_is_by_analogy": true}, {"formula": "HfCoGa5", "space_group": "P4/mmm", "share_of_atoms": 0.35, "formation_energy_eV_per_atom": -0.345, "structure_is_from": "the Materials Project"}, {"formula": "Co2HfGa", "space_group": "Fm-3m", "share_of_atoms": 0.2, "formation_energy_eV_per_atom": -0.457, "structure_is_from": "the Materials Project"}], "energy_above_that_mixture_meV_per_atom": -28}, "measured": ["Measured at an unlisted temperature: a = 12.224 Å and c = 8.120 Å (Zeitschrift für Naturforschung B 58, 16, 2003; COD 7222490). The relaxed volume is 2.1% smaller. In the measured cell, the relaxed fractional coordinates put every atom within 0.05 Å of its measured place.", "Measured: volume 15.17 Å³/atom (diffraction)."], "notes_on_the_results": {"notes": ["The relaxed crystal is itself among the listed phases, one from the Materials Project, and the Materials Project or the COD lists a sample in its space group.", "No state is clearly lower than this one, of those found from nine collinear starts."]}, "run_times": {"relaxation_and_ground_state": ["The learned potential PET-OMat, first guess at the structure, which DFT may not use (40 atoms): 8 s on 4 vCPUs (Intel Xeon).", "r²SCAN single point, 2 runs (40 atoms): 2.4 min (3×3×3 k-mesh, spin-polarised) and 2.7 min (160 k-points) on 4 vCPUs (AMD EPYC).", "r²SCAN relaxation (40 atoms, 81 k-points, 5 steps): 71 s on 16 vCPUs (AMD EPYC).", "r²SCAN single point, 19 runs: from 27 s (40 atoms, 96 k-points, light settings) to 17 min (80 atoms, 108 k-points, spin-polarised, light settings) on 16 vCPUs (AMD EPYC), summing to 71 min.", "r²SCAN single point with band energies (40 atoms, 96 k-points, bands at 50 k-points): 65 s on 16 vCPUs (AMD EPYC).", "r²SCAN single point with density of states (40 atoms, 45 k-points, 360-point k-mesh for the density of states): 4 s on one H100 GPU.", "r²SCAN+SOC single point with density of states (40 atoms, 45 k-points, 360-point k-mesh for the density of states): 10 s on one H100 GPU.", "Together these used 20 vCPU-hours and 15 s of an H100."]}}